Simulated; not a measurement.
{"formula": "AgAsTeO6", "space_group": "P-31c", "property": "point defect", "of": {"defect": "interstitial O"}, "method": {"name": "HSE06 supercell at one k-point, with the atoms held where r²SCAN left them after a search in PBEsol, and corrected for its size", "program": "VASP 6.6.1, with our DFT code for the band gap and the permittivities, and pydefect 0.10.1 for the correction"}, "notes": ["Charges from 0 to −2 were calculated, in a supercell of 72 atoms whose images lie 10.0 Å apart. There, at one mean-value k-point, away from Γ, VASP relaxed ten defect structures with PBEsol, and then, with r²SCAN, the best at each charge that the defect held. A relaxation stops, often at its first step in the second functional, once it is predicted to gain under 4 meV more in the first or 8 meV in the second, and that gain is counted. One that runs out of steps may have up to 50 meV left. The size correction (after Kumagai and Oba) uses a static permittivity of 6.1 to 10.9 by axis.", "Only its likeliest places were calculated, so a lower one may have been missed. Only the nearest neighbours are listed, so longer bonds may be left out.", "The remaining notes are on the crystal's structure and ground state.", "r²SCAN puts Cu's and Ag's filled d levels too high, so such a compound's gap is typically 0.8 to 1.5 eV too narrow, and can close."], "caution": "Some of these results are doubtful; see the notes after them.", "structure": {"cell": {"a": 5.023, "c": 10.606}, "sites": [["Ag", "2b", 0, 0, 0], ["As", "2c", "1/3", "2/3", 0.25], ["Te", "2d", "2/3", "1/3", 0.25], ["O", "12i", 0.0135, 0.3848, 0.1504]], "relaxed_in": "r²SCAN", "starting_structure": "a calculated one from the Alexandria database"}, "values": {"host_band_gap_eV": 2.11, "stable_charges": [0], "further_charges_may_be_stable": true, "transition_levels": []}, "ground_state": {"method": "r²SCAN", "program": "our DFT code", "energy_above_hull_meV_per_atom": 0, "magnetic_order": "none"}, "notes_on_the_results": {"notes": ["VASP then ran HSE06 on three of the defect's structures and on the perfect cell, with the atoms held. Those are the states that were stable in r²SCAN or might become so, and the hybrid hasn't tested any other charge. The valence-band top is the perfect cell's highest level, moved by r²SCAN's step from its k-point to the true top, and the gap of 2.1 eV is HSE06's by our DFT code. These values leave out spin–orbit coupling, which narrows the ground state's gap by 0.05 eV.", "The defect is neutral at every Fermi level, with no level found in the gap. No positive state was found to be stable in the gap. No negative state was found to be stable in the gap (though the crossing (0/−2) lies only 0.28 eV inside the conduction band).", "Counting from the valence-band top, the study from r²SCAN's energies, in the same gap, has no level in the gap.", "At a charge of 0, it has 1 O at 1.46 Å, and one O atom has moved 0.9 Å away from it.", "At a charge of 0, HSE06 leaves a force of 1.2 eV/Å, net of any in the perfect cell, on an atom, so that state might gain up to some tenths of an eV by relaxing.", "No run was made at a positive charge, since the search stops where PBEsol shows no level of the defect's own for more holes, so such a state isn't ruled out. Not every starting structure settled in the search for a distortion that traps a hole at a charge of −2, so a lower state at a charge of −1 may have been missed."], "on_the_method": {"known_error": "This sort of defect wasn't checked systematically, but donors' levels deeper than 0.1 eV were 0.3 eV from measured ones on average, and anion vacancies' 0.5 eV."}}, "run_times": {"this_property": ["Our DFT code, r²SCAN single point (18 atoms, 48 k-points): 11 s on 4 vCPUs (Intel Xeon).", "Our DFT code, HSE06 single point with band energies (18 atoms, 75 k-points, bands at 3 k-points): 97 s on 16 vCPUs (Intel Xeon).", "Our DFT code, r²SCAN single point with band energies (18 atoms, 108 k-points, bands at 4 k-points): 17 s on 4 vCPUs (Intel Xeon).", "Our DFT code, r²SCAN DFPT Γ-point phonons, permittivity and Born charges with their ground state (18 atoms, 108 k-points, further k-points of its own for the field's response): 1.8 min on 16 vCPUs (Intel Xeon).", "pydefect, finite-size charge corrections, 17 runs: 2 to 4 s each on 4 vCPUs (AMD EPYC), summing to 50 s.", "Its runs, timed or not, include those on the perfect crystal, and the semilocal search for the defect's structures."]}}